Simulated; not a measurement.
{"formula": "SrPt2CuSi2", "space_group": "P-3m1", "property": "optical response and colour of a metal", "method": {"name": "r²SCAN", "program": "dft", "known_error": "In our tests on 21 metals, its reflectance near 633 nm missed the measured one by 4 percentage points in the median, but by 19 to 28 in copper, TiN and AuAl₂, and in an earlier test by 38 in VN."}, "notes": ["The spectrum is that of independent particles, without local fields or spin–orbit coupling. The free electrons' damping isn't calculated, but taken as 0.1 eV. The transitions between bands are smeared by 0.1 eV, and their lifetimes, which would smooth peaks and dips, are left out.", "The lowest plasmon is taken as the first energy at which ε₁ rises through zero with an ε₂ under 2, or under 5 if that zero is sharp. The strongest peak of energy loss can lie far higher. Over 8 eV ε₁ often grazes zero, so the plasmon can be many eV wide, and another zero could have counted. Its energy hasn't been tested against measurement."], "values": {"unscreened_plasma_energy_of_free_electrons_eV": 5.94, "least_unscreened_plasma_energy_over_polarisations_eV": 1.21, "polarisation_of_plasmon_and_onset": "across c", "lowest_plasmon_eV": 15.17, "interband_onset_eV": null, "reflectance_percent": {"450 nm": 40, "550 nm": 64, "633 nm": 65, "650 nm": 66}, "permittivity_at_633_nm": {"ε1": -3.1, "ε2": 7.6}, "dip_in_reflectance": {"wavelength_nm": 420, "reflectance_percent": 33}, "interband_ε2": {"0.5 eV": 35, "0.75 eV": 10, "1 eV": 11, "1.25 eV": 8.9, "1.5 eV": 8.1, "2 eV": 7.1, "3 eV": 8.5, "5 eV": 5.9}, "plasmonic_quality_−ε1/ε2_at_633_nm": 0.41, "colour_CIELAB": {"L*": 83, "a*": -7, "b*": 20, "C*": 21}, "sunlight_absorbed_by_an_opaque_piece_percent": 36, "daylight_through_a_10_nm_film_percent": 39, "width_of_hyperbolic_range_eV": 1.98, "absorption_of_a_small_sphere_in_water_um2_per_um3": {"400 to 700 nm": 29, "700 to 1350 nm": 2.5}, "mean_interband_ε2_from_800_to_2500_nm": 12}, "structure": {"cell": {"a": 4.159, "c": 7.279}, "sites": [["Sr", "1a", 0, 0, 0], ["Pt", "2d", "1/3", "2/3", 0.3253], ["Cu", "1b", 0, 0, 0.5], ["Si", "2d", "1/3", "2/3", 0.6774]], "relaxed_in": "r²SCAN", "starting_structure": "a calculated one from the Alexandria database"}, "ground_state": {"method": "r²SCAN", "program": "dft", "energy_above_hull_meV_per_atom": 46, "magnetic_order": "none"}, "notes_on_the_results": {"notes": ["A reflectance is a flat surface's at normal incidence, and the colour is that of its mirror reflection in daylight. They and ε are means over polarisations. The film is free-standing, and the sunlight is AM1.5G. The sphere is far smaller than the wavelength, and a value for a range is a mean over photon energy. The dip is the lowest clear local minimum from 390 to 750 nm, and its place is only rough.", "The crystal is so anisotropic that the film is calculated from the whole tensor of ε, and not from its mean. The film's value is the daylight that passes through flat grains which are much wider than the wavelength, averaged over all their orientations, for unpolarised light that falls face on. A single crystal 10 nm thick would pass 34 to 51%, depending on its orientation. A film whose grains are far smaller than its thickness would pass 37%, by Bruggeman's effective medium. We haven't tested either model of the grains against a measured film, and grains of a size between them can give a value outside both.", "The free electrons' plasma energy is 5.94 eV (7.2 across c and 1.2 along c). The plasmon is given for light polarised across c, where the crystal conducts best. That polarisation's ε₁ first rises through zero at 2.86 eV, but with an ε₂ of 3.8 that is too damped to count as a plasmon. With such a loss a zero counts only if its width is under a fifth of its energy, and this one's width is 0.72 eV. The lowest zero that is sharp, or has little loss, is the plasmon at 15.17 eV.", "Up to 8 eV, the mean ε₂ of the transitions between bands has a local peak of 9.0 at 3.6 eV. For light polarised across c, the ε₂ of the transitions between bands is already over 1 at 0.3 eV, the lowest energy that is looked at, so no onset is given. A clear window, in which it stays under 1 just above the plasmon, is looked for only where the plasmon lies under 5 eV.", "At 633 nm, by axis, ε is −12 + 6.5i across c and 15 + 9.7i along c. Depending on the polarisation, it reflects 78% across c and 40% along c, a contrast of 38 points.", "Between 0.5 and 5 eV, a small sphere of it in water absorbs with its most prominent peak at 2.60 eV, where its cross-section for each volume is 66 μm² per μm³ and ε is −3.3 + 3.0i for the polarisation that absorbs most. The sphere's plasmon needs ε₁ near −3.5 and a small ε₂.", "From 0.40 eV to 2.38 eV the crystal is hyperbolic: ε₁ is negative for one polarisation and positive for another, and in both larger in size than ε₂. The loss matters least at 0.76 eV, where ε is −102 + 25i across c and 14 + 3.4i along c. Its lower end is set by the positive ε₁, and just beyond it ε is 6.2 + 6.9i along c. Its upper end is set by the positive ε₁, and just beyond it ε is 14 + 15i along c."]}, "run_times": {"this_property": ["r²SCAN single point with independent-particle optics (6 atoms, 648 k-points, 86 bands, k·p interpolation between the k-points): 35 s on 4 vCPUs (AMD EPYC)."]}}